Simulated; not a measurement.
{"formula": "SbI3", "space_group": "R-3", "property": "relaxed structure and ground state", "method": {"name": "SCAN", "program": "VASP 6.6.1", "in_general": "The crystal is relaxed with density functional theory in VASP, a plane-wave PAW code, using SCAN, a meta-GGA functional, with spin. DFT starts from a learned potential's guess (PET-MAD or PET-OMat) where that lies near the starting structure, and from the starting structure too where the guess goes far. A few collinear magnetic orders are tried wherever a moment survives, and the relaxation keeps the starting symmetry unless such an order lowers it. All this is at 0 K, for perfectly ordered crystals, without zero-point energy, spin–orbit coupling, a Hubbard U or long-range dispersion forces. VASP gives the energies, forces and stresses, and our own optimiser moves the atoms and the cell, with the stress corrected for the finite cutoff.", "caveats": ["Spin–orbit coupling, which is left out, may narrow this gap. In our tests on 207 iodides, pooled over methods from PBE and r²SCAN to hybrids and G₀W₀, it took 0.2 eV off the gap in the median, and up to 0.5."]}, "structure": {"cell": {"a": 7.52, "c": 21.25}, "sites": [["Sb", "6c", 0, 0, 0.1679], ["I", "18f", 0.0114, 0.3352, 0.9171]], "relaxed_in": "SCAN", "starting_structure": "a measured one from the Crystallography Open Database", "before_relaxation": {"space_group": "R-3", "cell": {"a": 7.48, "c": 20.9}, "sites": [["Sb", "6c", 0, 0, 0.182], ["I", "18f", 0.002, 0.3415, 0.9195]]}}, "values": {"volume_Å3_per_atom": 43.36, "density_g_per_cm3": 4.81, "formation_energy_eV_per_atom": -0.338, "band_gap_eV": 2.21, "least_direct_gap_eV": 2.22, "magnetic_order": "none"}, "measured": ["Measured at an unlisted temperature: a = 7.480 Å and c = 20.900 Å (Zeitschrift für Kristallographie 123, 67, 1966; COD 8104286). The relaxed volume is 2.8% larger. In the measured cell, the relaxed fractional coordinates put every atom within 0.30 Å of its measured place."], "notes_on_the_results": {"notes": ["Relaxed SbI₃: space group R-3, 8 atoms in the primitive cell, 43.36 Å³ per atom, 4.81 g/cm³", "Neighbours: Sb has 6 I (3 at 3.02 and 3 at 3.07 Å) [SbI₆ octahedron]. I has 2 Sb at 3.02 and 3.07 Å (91° apart).", "The strongest bonds, judged by their lengths, form layers, and the shortest contact between those is I–I at 4.31 Å.", "DFT ends in this structure both from the starting structure and from a learned potential's guess.", "Formation energy: −0.338 eV per atom, from rhombohedral Sb (space group R-3m) and solid I₂ (space group Cmce).", "Magnetism: no moments survive from a start with parallel spins.", "Band gap (SCAN): 2.21 eV, indirect, from a point near k = (0.08, 0.1, 1.13) to the zone-boundary point k = (0, 0, 1.5). At their nearest, the two edges' k-points lie 0.19 Å⁻¹ apart. The least direct gap is 2.22 eV, at the zone-boundary point k = (0, 0, 1.5). Spin–orbit coupling, which is left out, may narrow this gap. In our tests on 207 iodides, pooled over methods from PBE and r²SCAN to hybrids and G₀W₀, it took 0.2 eV off the gap in the median, and up to 0.5. Here k is in the reciprocal axes of the conventional cell."]}, "run_times": {"this_calculation": ["VASP, SCAN single point, 2 runs (8 atoms, 16 k-points, spin-polarised, light settings): 1.7 to 1.8 min each on 4 vCPUs (Intel Xeon).", "The learned potential PET-OMat, finite-difference Hessian to precondition DFT's relaxation, 3 runs (8 atoms): 7 to 13 s each on 4 vCPUs (AMD EPYC), summing to 32 s.", "VASP, SCAN relaxation, 2 runs (8 atoms, 16 k-points): 4.6 min (5 steps) and 8.2 min (9 steps) on 4 vCPUs (Intel Xeon).", "VASP, SCAN relaxation (8 atoms, 4×4×4 k-mesh, 3 steps): 4.5 min on 16 vCPUs (AMD EPYC).", "VASP, SCAN single point with band energies (8 atoms, 3×3×3 k-mesh, bands at 113 k-points): 15 min on 4 vCPUs (Intel Xeon).", "Together these used 3.3 vCPU-hours."]}}